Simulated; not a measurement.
{"material": "amorphous Mg₀.₈Si₀.₂O₀.₇₃N₀.₃₁ on monolayer MoS₂", "family": "amorphous insulators on monolayer channels", "design": {"channel": "MoS2", "host": "Mg", "guest": "Si", "share": 0.2, "nitrogen": 0.3}, "what": "one periodic stack of amorphous Mg₀.₈Si₀.₂O₀.₇₃N₀.₃₁ and monolayer MoS₂, with two interfaces", "formula": "Mg58Mo12H8N24O56S24Si15", "method": "A stack is periodic, with one perfect trigonal prismatic sheet of 12 formula units between the two faces of a film of the insulator. The film was melted and quenched alone by the learned potential PET-MAD, with every mass set to 25 u, and four hydrogens on each face, which extra anions balance (two H₂O in an oxide). Restraints kept it within 21 Å, the anions apart, and each hydrogen on an anion near its face. That potential, with D3's dispersion, laid the sheet on the film and set the stack's height. Then r²SCAN+rVV10 relaxed its atoms for up to about eight steps at Γ, and r²SCAN at one other k-point lined up the sheet and the film's middle by the potentials at their atoms. The insulator's edges are medians over 6 cells of the glass alone, which PET-MAD quenched and r²SCAN relaxed. They are from PBE0 with 1/ε∞ of exact exchange, in one snapshot of PET-MAD's zero-point and 300 K vibrations. The sheet is cut from the 2H crystal, as r²SCAN+rVV10 relaxes that. Its edges are the free sheet's in HSE06, each moved as spin–orbit coupling moves r²SCAN's. The code is our DFT code, but for the crystal, the spin–orbit shifts and the glass's ε∞, which are VASP's.", "check_against_measurements": {"summary": "This method failed its check, against 20 barriers for holes by photoemission on MoS₂ and WS₂ of one or more layers. A change of insulator was 1.31 eV off (root mean square), where 0.5 was allowed and predicting no change gives 1.28. The values were 1.0 eV off, and the worst, one each of TiO₂ and ZnO, 2.5 eV. Three changes of channel on silica were 0.95 eV off, against 0.57. Six conduction edges by internal photoemission were from 0.4 eV too low to 1.4 eV too high. These figures are from before hydrogen was tethered to the anions in the melt. The channel's gap, which the barrier for electrons subtracts, is unchecked, as are the density, the permittivity and the bonds.", "properties": {}}, "caveats": ["The barriers rest on the dipoles of the film's faces, which the potential and the assumed amount of hydrogen set, and the standard errors leave that out. The potential feels no long-range field, and nothing keeps a film unpolarised. So a stack's barriers are for the film's middle, between faces whose own can differ by 2 eV. An insulator that is grown on a sheet may meet it quite differently, and its screening of the sheet's gap isn't included.", "A stack has a gap if r²SCAN gives it over 0.3 eV at its one k-point. The others are averaged in, and the mean is unsound if they are the majority.", "By our own rule, a cell is partly crystallised if its cations' strongest Bragg peak is over half a perfect crystal's. Glassy ones have 0.15 to 0.4 of it, and some lie between.", "The hybrid's gaps of these glasses can miss those of real films by about 2 eV either way. Silica's is 9.9 eV against a measured 8.9 (Afanas'ev and Stesmans, 2000).", "The quick quench leaves defects in some films, such as molecules of water, or silicon with under four anions."], "this_stack": {"electron_barrier_ev": null, "hole_barrier_ev": null, "r2scan_gap_at_one_k_point_ev": 0.271}, "mean_of_all_stacks": {"electron_barrier_ev": null, "hole_barrier_ev": null, "percent_with_a_gap": 31.25}, "partly_crystallised": false, "strongest_bragg_peak_of_the_cations": 0.324, "closest_pair_across_without_hydrogen": {"atoms": "S–Mg", "angstrom": 2.61}, "hydrogens_on_no_anion": 0, "oxygens_with_two_or_more_hydrogens": 0, "silicons_with_under_four_anions": 1, "quench_ps": 15.3, "structure_from_learned_potential": {"lattice_angstrom": [[11.0, 0.0, 0.0], [-5.5, 9.526, 0.0], [0.0, 0.0, 25.05]], "sites_fractional": [["Mo", 0.1799, 0.688, 0.0578], ["S", 0.8475, 0.3565, 0.9967], ["S", 0.8463, 0.357, 0.1205], ["Mo", 0.3471, 0.0206, 0.0575], ["S", 0.013, 0.6858, 0.996], ["S", 0.0136, 0.6879, 0.1201], ["Mo", 0.1798, 0.1885, 0.0575], ["S", 0.8455, 0.8544, 0.9962], ["S", 0.8459, 0.8526, 0.1196], ["Mo", 0.346, 0.5216, 0.0563], ["S", 0.0107, 0.1866, 0.9959], ["S", 0.0108, 0.1845, 0.1194], ["Mo", 0.5119, 0.8542, 0.0578], ["S", 0.1773, 0.5194, 0.9961], ["S", 0.1815, 0.5229, 0.1193], ["Mo", 0.513, 0.3558, 0.0572], ["S", 0.1831, 0.024, 0.9963], ["S", 0.1817, 0.0226, 0.1197], ["Mo", 0.6793, 0.6867, 0.0573], ["S", 0.3455, 0.354, 0.9946], ["S", 0.3455, 0.3571, 0.1181], ["Mo", 0.8442, 0.0196, 0.058], ["S", 0.5139, 0.6891, 0.9947], ["S", 0.5123, 0.6864, 0.119], ["Mo", 0.68, 0.1892, 0.0582], ["S", 0.3466, 0.8547, 0.9959], ["S", 0.3459, 0.8547, 0.1199], ["Mo", 0.8458, 0.522, 0.0582], ["S", 0.5148, 0.1888, 0.9952], ["S", 0.5108, 0.1874, 0.1195], ["Mo", 0.014, 0.8541, 0.0578], ["S", 0.6806, 0.5217, 0.9952], ["S", 0.6782, 0.5213, 0.1199], ["Mo", 0.0121, 0.3543, 0.0586], ["S", 0.6791, 0.0223, 0.9964], ["S", 0.6773, 0.0207, 0.1205], ["O", 0.2349, 0.2533, 0.6081], ["N", 0.8047, 0.3578, 0.753], ["O", 0.7197, 0.4618, 0.4007], ["Mg", 0.5011, 0.0304, 0.5619], ["Si", 0.08, 0.2804, 0.3599], ["Si", 0.8156, 0.5006, 0.7208], ["O", 0.4515, 0.5613, 0.7588], ["N", 0.2374, 0.356, 0.3287], ["O", 0.7699, 0.1138, 0.4435], ["O", 0.7415, 0.2121, 0.882], ["Mg", 0.5449, 0.7248, 0.8756], ["Mg", 0.5538, 0.487, 0.7103], ["O", 0.0471, 0.1229, 0.3896], ["Mg", 0.2884, 0.427, 0.5587], ["Mg", 0.7562, 0.1072, 0.6335], ["Mg", 0.7028, 0.505, 0.8364], ["Mg", 0.1531, 0.7301, 0.746], ["O", 0.9159, 0.4129, 0.5048], ["O", 0.5634, 0.8007, 0.4518], ["Mg", 0.9661, 0.1768, 0.4567], ["O", 0.4248, 0.8239, 0.6051], ["Mg", 0.5639, 0.2417, 0.667], ["N", 0.3499, 0.5329, 0.8661], ["O", 0.5008, 0.8169, 0.8124], ["O", 0.9082, 0.8795, 0.7938], ["Si", 0.2111, 0.5539, 0.8414], ["O", 0.0679, 0.0352, 0.6987], ["O", 0.8111, 0.2008, 0.2375], ["Mg", 0.1178, 0.4776, 0.4783], ["N", 0.215, 0.1682, 0.8045], ["O", 0.7054, 0.9115, 0.8902], ["N", 0.3146, 0.6194, 0.5239], ["Mg", 0.8556, 0.6635, 0.4245], ["Mg", 0.1652, 0.8714, 0.53], ["O", 0.2322, 0.8737, 0.6884], ["O", 0.4406, 0.6897, 0.2659], ["O", 0.7092, 0.5058, 0.5616], ["Mg", 0.7248, 0.2327, 0.4911], ["O", 0.2153, 0.7001, 0.4239], ["O", 0.3779, 0.0341, 0.8719], ["Mg", 0.1053, 0.1163, 0.5454], ["O", 0.9407, 0.1991, 0.3174], ["O", 0.8761, 0.5341, 0.8606], ["N", 0.8266, 0.1293, 0.7758], ["O", 0.5929, 0.5988, 0.641], ["Si", 0.1541, 0.7677, 0.379], ["Mg", 0.3752, 0.787, 0.4716], ["Si", 0.8595, 0.8345, 0.2539], ["Mg", 0.9118, 0.5737, 0.5324], ["Si", 0.7205, 0.5704, 0.6216], ["O", 0.5561, 0.2467, 0.4894], ["Mg", 0.7206, 0.9616, 0.5041], ["N", 0.4495, 0.5805, 0.3857], ["Mg", 0.4296, 0.9149, 0.6771], ["Mg", 0.8949, 0.4354, 0.382], ["Mg", 0.0188, 0.6451, 0.2907], ["Mg", 0.6884, 0.0301, 0.8388], ["Mg", 0.3889, 0.9628, 0.316], ["O", 0.667, 0.7795, 0.5476], ["Mg", 0.9559, 0.1362, 0.2393], ["Si", 0.5811, 0.8507, 0.2818], ["O", 0.3676, 0.1325, 0.301], ["O", 0.4477, 0.1553, 0.6039], ["Si", 0.4021, 0.4166, 0.3584], ["O", 0.9831, 0.6498, 0.3727], ["O", 0.4716, 0.0623, 0.3876], ["O", 0.9377, 0.2874, 0.634], ["Mg", 0.9673, 0.3721, 0.7054], ["Mg", 0.8449, 0.9586, 0.3486], ["N", 0.0618, 0.3908, 0.4009], ["Mg", 0.5554, 0.1971, 0.8766], ["O", 0.4439, 0.4313, 0.5115], ["Si", 0.2837, 0.6738, 0.5833], ["N", 0.3867, 0.2893, 0.4032], ["Si", 0.848, 0.2774, 0.2946], ["N", 0.7368, 0.8769, 0.2569], ["Si", 0.5101, 0.7337, 0.7596], ["Mg", 0.9276, 0.2812, 0.5567], ["N", 0.2089, 0.6826, 0.8796], ["O", 0.5224, 0.3393, 0.8401], ["Mg", 0.7059, 0.5822, 0.3329], ["Mg", 0.1004, 0.9647, 0.7646], ["Mg", 0.2717, 0.2835, 0.4677], ["O", 0.4258, 0.2698, 0.7143], ["Mg", 0.0699, 0.7492, 0.6414], ["N", 0.0091, 0.9861, 0.265], ["O", 0.5894, 0.272, 0.2401], ["O", 0.9869, 0.595, 0.7036], ["O", 0.7316, 0.2401, 0.3416], ["Mg", 0.4309, 0.1855, 0.7853], ["O", 0.1437, 0.6974, 0.5801], ["N", 0.7573, 0.7564, 0.3855], ["O", 0.68, 0.7963, 0.7495], ["O", 0.6949, 0.6833, 0.8443], ["Mg", 0.5096, 0.6416, 0.5047], ["Mg", 0.6072, 0.7854, 0.621], ["Si", 0.5954, 0.7468, 0.3925], ["Si", 0.7641, 0.7313, 0.7836], ["N", 0.8514, 0.6775, 0.263], ["Si", 0.7044, 0.1723, 0.7505], ["O", 0.2529, 0.5424, 0.6265], ["Mg", 0.2064, 0.0316, 0.8632], ["N", 0.6187, 0.1007, 0.692], ["O", 0.1056, 0.3299, 0.2208], ["Mg", 0.0486, 0.2466, 0.7923], ["Mg", 0.2271, 0.2288, 0.7241], ["N", 0.5179, 0.4178, 0.3101], ["O", 0.923, 0.9962, 0.4998], ["Si", 0.4577, 0.2799, 0.2634], ["Mg", 0.8812, 0.3734, 0.8338], ["O", 0.0257, 0.8762, 0.8954], ["Mg", 0.517, 0.3202, 0.5542], ["Mg", 0.3688, 0.381, 0.8273], ["N", 0.9689, 0.7516, 0.4909], ["O", 0.0982, 0.953, 0.5905], ["O", 0.2301, 0.6221, 0.7804], ["Mg", 0.2904, 0.4066, 0.2507], ["N", 0.752, 0.5882, 0.7575], ["O", 0.8737, 0.7201, 0.6214], ["Mg", 0.5591, 0.403, 0.4514], ["Mg", 0.2312, 0.1176, 0.3571], ["O", 0.7865, 0.9466, 0.6523], ["Mg", 0.0431, 0.9477, 0.45], ["Mg", 0.254, 0.5807, 0.3672], ["Mg", 0.3842, 0.0842, 0.4544], ["O", 0.1633, 0.9215, 0.3921], ["Mg", 0.3414, 0.862, 0.8376], ["Mg", 0.9472, 0.9232, 0.6402], ["Mg", 0.2584, 0.092, 0.6336], ["O", 0.5275, 0.9589, 0.2621], ["Mg", 0.8535, 0.8074, 0.5349], ["Mg", 0.5532, 0.2622, 0.3594], ["Mg", 0.6428, 0.0581, 0.385], ["Mg", 0.1256, 0.3236, 0.6428], ["N", 0.1369, 0.3479, 0.7218], ["N", 0.2243, 0.7566, 0.3197], ["Mg", 0.6175, 0.1253, 0.2179], ["O", 0.4425, 0.7564, 0.7066], ["O", 0.3547, 0.291, 0.2213], ["N", 0.7115, 0.4491, 0.6656], ["Mg", 0.0415, 0.7101, 0.8652], ["O", 0.3604, 0.9351, 0.5058], ["N", 0.7129, 0.1087, 0.5548], ["N", 0.6117, 0.8784, 0.349], ["N", 0.1107, 0.2976, 0.5141], ["Mg", 0.849, 0.8713, 0.8761], ["O", 0.1595, 0.8488, 0.8048], ["O", 0.0693, 0.3981, 0.8407], ["Mg", 0.8441, 0.9914, 0.7285], ["Mg", 0.2846, 0.5484, 0.7123], ["O", 0.5774, 0.1234, 0.7976], ["O", 0.9416, 0.4447, 0.297], ["O", 0.2157, 0.0862, 0.4885], ["H", 0.1034, 0.9924, 0.2586], ["H", 0.3607, 0.7053, 0.2685], ["H", 0.0595, 0.3805, 0.2101], ["H", 0.7894, 0.6035, 0.2355], ["H", 0.0334, 0.8753, 0.9339], ["H", 0.3158, 0.4938, 0.9036], ["H", 0.2264, 0.6732, 0.9186], ["H", 0.7824, 0.2196, 0.9167]]}, "structure_after_r2scan": {"lattice_angstrom": [[11.0, 0.0, 0.0], [-5.5, 9.526, 0.0], [0.0, 0.0, 25.05]], "sites_fractional": [["Mo", 0.1462, 0.7001, 0.0638], ["S", 0.8126, 0.3679, 0.0021], ["S", 0.8114, 0.3676, 0.127], ["Mo", 0.3141, 0.0342, 0.0634], ["S", 0.9788, 0.6981, 0.0019], ["S", 0.9799, 0.7002, 0.1266], ["Mo", 0.1463, 0.2017, 0.0633], ["S", 0.8141, 0.8662, 0.0013], ["S", 0.813, 0.8651, 0.126], ["Mo", 0.3117, 0.533, 0.0628], ["S", 0.9776, 0.2, 0.0013], ["S", 0.9786, 0.1974, 0.1257], ["Mo", 0.4776, 0.866, 0.0633], ["S", 0.1429, 0.5308, 0.002], ["S", 0.1463, 0.5342, 0.1263], ["Mo", 0.4782, 0.3674, 0.063], ["S", 0.1486, 0.0361, 0.0021], ["S", 0.1476, 0.0352, 0.1262], ["Mo", 0.6459, 0.6999, 0.0635], ["S", 0.3118, 0.3668, 0.0002], ["S", 0.3122, 0.3678, 0.1249], ["Mo", 0.8123, 0.0318, 0.0634], ["S", 0.4795, 0.7005, 0.0005], ["S", 0.4783, 0.6992, 0.1258], ["Mo", 0.6453, 0.2013, 0.0638], ["S", 0.3119, 0.8668, 0.0011], ["S", 0.3126, 0.8672, 0.1263], ["Mo", 0.8115, 0.5335, 0.0643], ["S", 0.4806, 0.2013, 0.0006], ["S", 0.4775, 0.2015, 0.1257], ["Mo", 0.9802, 0.8667, 0.0639], ["S", 0.6462, 0.5337, 0.001], ["S", 0.6434, 0.5328, 0.1265], ["Mo", 0.9778, 0.3661, 0.0647], ["S", 0.6455, 0.0337, 0.0015], ["S", 0.6443, 0.0322, 0.1253], ["O", 0.2337, 0.2451, 0.6109], ["N", 0.8044, 0.3568, 0.753], ["O", 0.7453, 0.4618, 0.3989], ["Mg", 0.5139, 0.0274, 0.5568], ["Si", 0.1098, 0.2891, 0.3596], ["Si", 0.8193, 0.5022, 0.7206], ["O", 0.4532, 0.5593, 0.759], ["N", 0.2705, 0.3703, 0.3309], ["O", 0.784, 0.1076, 0.438], ["O", 0.7356, 0.2086, 0.8822], ["Mg", 0.5413, 0.7197, 0.876], ["Mg", 0.5566, 0.4866, 0.7064], ["O", 0.07, 0.1263, 0.3863], ["Mg", 0.3006, 0.4206, 0.5591], ["Mg", 0.7596, 0.1046, 0.6307], ["Mg", 0.7008, 0.5014, 0.8346], ["Mg", 0.1609, 0.7349, 0.7446], ["O", 0.9313, 0.4084, 0.5032], ["O", 0.581, 0.802, 0.4477], ["Mg", 0.9791, 0.1671, 0.4543], ["O", 0.4354, 0.8195, 0.6025], ["Mg", 0.5741, 0.2425, 0.6641], ["N", 0.3472, 0.529, 0.867], ["O", 0.5011, 0.8134, 0.8138], ["O", 0.9066, 0.8729, 0.7985], ["Si", 0.2076, 0.5508, 0.843], ["O", 0.0459, 0.0254, 0.7026], ["O", 0.8322, 0.1932, 0.2366], ["Mg", 0.1312, 0.4634, 0.4784], ["N", 0.2197, 0.1655, 0.8019], ["O", 0.7014, 0.9068, 0.8937], ["N", 0.3238, 0.616, 0.5199], ["Mg", 0.8878, 0.661, 0.4215], ["Mg", 0.1836, 0.8767, 0.5273], ["O", 0.2427, 0.8798, 0.687], ["O", 0.3952, 0.6638, 0.2879], ["O", 0.7278, 0.5078, 0.5598], ["Mg", 0.7422, 0.2288, 0.486], ["O", 0.273, 0.7186, 0.4037], ["O", 0.3763, 0.0242, 0.8804], ["Mg", 0.1136, 0.1073, 0.5449], ["O", 0.9807, 0.2179, 0.3134], ["O", 0.8732, 0.5321, 0.8615], ["N", 0.8232, 0.1248, 0.7767], ["O", 0.5997, 0.5975, 0.6371], ["Si", 0.184, 0.7719, 0.3679], ["Mg", 0.3896, 0.7839, 0.4664], ["Si", 0.812, 0.7979, 0.251], ["Mg", 0.9347, 0.5721, 0.5325], ["Si", 0.7304, 0.5715, 0.6195], ["O", 0.576, 0.2462, 0.485], ["Mg", 0.7325, 0.9549, 0.5004], ["N", 0.5006, 0.5715, 0.3912], ["Mg", 0.4369, 0.9131, 0.6748], ["Mg", 0.9254, 0.4382, 0.3797], ["Mg", 0.0217, 0.644, 0.284], ["Mg", 0.6865, 0.0245, 0.8395], ["Mg", 0.3969, 0.9837, 0.3021], ["O", 0.6757, 0.7702, 0.5425], ["Mg", 0.0006, 0.1622, 0.2371], ["Si", 0.5555, 0.8101, 0.2825], ["O", 0.3344, 0.1256, 0.2894], ["O", 0.4643, 0.1558, 0.5992], ["Si", 0.4277, 0.4056, 0.3605], ["O", 0.0151, 0.6476, 0.3682], ["O", 0.4887, 0.0683, 0.3754], ["O", 0.9406, 0.2868, 0.6322], ["Mg", 0.9666, 0.3719, 0.7039], ["Mg", 0.8747, 0.9622, 0.3475], ["N", 0.0861, 0.3956, 0.4002], ["Mg", 0.5498, 0.1902, 0.8712], ["O", 0.4562, 0.4241, 0.5117], ["Si", 0.2938, 0.6701, 0.5801], ["N", 0.4007, 0.2757, 0.4048], ["Si", 0.8759, 0.2803, 0.2921], ["N", 0.657, 0.7762, 0.2405], ["Si", 0.5102, 0.7319, 0.7602], ["Mg", 0.9373, 0.2732, 0.5547], ["N", 0.2043, 0.6791, 0.8816], ["O", 0.5199, 0.3353, 0.8364], ["Mg", 0.7164, 0.5814, 0.3359], ["Mg", 0.0941, 0.9621, 0.7662], ["Mg", 0.2864, 0.274, 0.469], ["O", 0.4227, 0.2639, 0.7073], ["Mg", 0.0839, 0.7629, 0.6376], ["N", 0.9511, 0.9602, 0.2652], ["O", 0.572, 0.2302, 0.2415], ["O", 0.991, 0.5975, 0.7041], ["O", 0.7614, 0.2409, 0.3392], ["Mg", 0.4298, 0.1874, 0.7783], ["O", 0.1554, 0.6961, 0.5786], ["N", 0.7965, 0.7672, 0.387], ["O", 0.6805, 0.7969, 0.7499], ["O", 0.6885, 0.6779, 0.8443], ["Mg", 0.5182, 0.6328, 0.4988], ["Mg", 0.6151, 0.7825, 0.6146], ["Si", 0.6307, 0.7491, 0.3923], ["Si", 0.7624, 0.7295, 0.7842], ["N", 0.8463, 0.6649, 0.2617], ["Si", 0.7037, 0.1698, 0.7503], ["O", 0.2629, 0.5389, 0.6232], ["Mg", 0.2116, 0.0294, 0.8617], ["N", 0.6242, 0.0998, 0.6905], ["O", 0.1457, 0.3618, 0.2209], ["Mg", 0.0458, 0.244, 0.7915], ["Mg", 0.2191, 0.2202, 0.72], ["N", 0.5406, 0.4014, 0.3124], ["O", 0.9346, 0.9872, 0.4972], ["Si", 0.4601, 0.276, 0.2621], ["Mg", 0.8794, 0.3714, 0.8342], ["O", 0.0266, 0.8788, 0.8964], ["Mg", 0.5428, 0.3214, 0.5506], ["Mg", 0.3687, 0.3825, 0.823], ["N", 0.9895, 0.7476, 0.4895], ["O", 0.1138, 0.9505, 0.5927], ["O", 0.2281, 0.6208, 0.7826], ["Mg", 0.3349, 0.4603, 0.2553], ["N", 0.7528, 0.5888, 0.7566], ["O", 0.8815, 0.7223, 0.6198], ["Mg", 0.5781, 0.4066, 0.4492], ["Mg", 0.2487, 0.113, 0.3585], ["O", 0.7849, 0.9422, 0.6492], ["Mg", 0.0538, 0.9374, 0.4474], ["Mg", 0.304, 0.575, 0.3633], ["Mg", 0.4028, 0.0867, 0.4481], ["O", 0.1829, 0.917, 0.3873], ["Mg", 0.3409, 0.8587, 0.8398], ["Mg", 0.9508, 0.9242, 0.6386], ["Mg", 0.2807, 0.0986, 0.6313], ["O", 0.5265, 0.9364, 0.2618], ["Mg", 0.8605, 0.7943, 0.5305], ["Mg", 0.5972, 0.2735, 0.358], ["Mg", 0.6524, 0.0447, 0.3786], ["Mg", 0.1304, 0.3279, 0.6414], ["N", 0.1361, 0.3469, 0.7213], ["N", 0.2343, 0.7751, 0.3014], ["Mg", 0.6352, 0.106, 0.2234], ["O", 0.4364, 0.7536, 0.709], ["O", 0.3992, 0.3427, 0.22], ["N", 0.7171, 0.4503, 0.6647], ["Mg", 0.0389, 0.7093, 0.8639], ["O", 0.3766, 0.9336, 0.4998], ["N", 0.7248, 0.1039, 0.5508], ["N", 0.6383, 0.868, 0.3438], ["N", 0.1227, 0.2877, 0.5132], ["Mg", 0.8457, 0.867, 0.8766], ["O", 0.1628, 0.8505, 0.8051], ["O", 0.0669, 0.3939, 0.842], ["Mg", 0.8422, 0.9915, 0.7254], ["Mg", 0.2841, 0.5464, 0.7138], ["O", 0.5708, 0.1186, 0.7962], ["O", 0.9618, 0.4475, 0.2891], ["O", 0.2258, 0.0747, 0.4878], ["H", 0.0416, 0.9556, 0.2681], ["H", 0.3037, 0.7264, 0.292], ["H", 0.0953, 0.4122, 0.2256], ["H", 0.7758, 0.5777, 0.2409], ["H", 0.0397, 0.8821, 0.9346], ["H", 0.3104, 0.4829, 0.9035], ["H", 0.2178, 0.6679, 0.9209], ["H", 0.7741, 0.2146, 0.9173]]}, "definitions": "The barrier for holes is the channel's valence edge less the insulator's, and that for electrons is the insulator's conduction edge less the channel's. By our own rule, the glass's valence edge passes over one filled level for every 20 anions, which in oxides usually puts it 0.2 to 0.7 eV under the highest, and with nitrogen can put it further. Its conduction edge passes over up to as many empty levels that are spread over fewer than ten atoms.", "notes_on_the_results": {"why_null": "Most of this design's stacks have no gap, so charge can cross their interfaces and pin the line-up. The mean barriers are left null, as are those of each stack with no gap."}, "run_times": ["r²SCAN and HSE06 on the channel in our DFT code, 2 runs (3 to 12 atoms): 8 to 30 s each on 16 vCPUs (AMD EPYC, Intel Xeon).", "melt, quench and vibrations of the glass with PET-MAD, 6 runs (133 atoms): 2,337 to 3,149 s each on 4 vCPUs (AMD EPYC).", "r²SCAN relaxation of the glass in our DFT code, 6 runs (133 atoms): 149 to 361 s each on 16 vCPUs (AMD EPYC, Intel Xeon).", "levels of the glass in our DFT code, once with HSE06 and twice with dielectric-dependent PBE0, 6 runs (133 atoms): 225 to 472 s each on 16 vCPUs (AMD EPYC, Intel Xeon).", "melt and quench of the film with PET-MAD, 16 runs (161 atoms): 2,232 to 3,647 s each on 4 vCPUs (AMD EPYC).", "relaxation of the sheet on the film with PET-MAD and D3, 16 runs (197 atoms): 511 to 706 s each on 4 vCPUs (AMD EPYC).", "r²SCAN+rVV10 relaxation of the stack in our DFT code, 16 runs (197 atoms): 86 to 236 s each on 16 vCPUs (AMD EPYC, Intel Xeon)."]}